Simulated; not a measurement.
{"material": "amorphous SiO₂/largely crystalline HfO₂ with an oxide layer of 75% Lu and 25% Ge", "family": "dipole layers between amorphous silica and largely crystalline hafnia", "design": {"dopant": "Ge", "codopant": "Lu", "share": 75}, "added_cations_1e14_per_cm2": {"Ge": 1.81, "Lu": 5.44}, "method": "Learned potentials made this structure. NEP89 quenched the two films, and PET-MAD relaxed them, and then, with every mass set to 25 u, melted the middle of the stack at 5000 K, held it at 3200 K for 4.5 ps, cooled it to 1400 K in 9 ps and then to 100 K, and relaxed it. r²SCAN at 500 eV (PAW, Γ point, dipole correction) then relaxed it for up to 12 steps, towards 0.12 eV/Å. Atoms tagged 0 stayed where the potentials put them, and those tagged 2 moved as one body. The undoped stacks' and crystalline oxides' values were calculated beforehand in the DFT code, with the same PAW files. A threshold shift is the vacuum step of a blank, which is the same stack with a layer of HfO₂, less this stack's.", "check_against_measurements": "This method missed its check: for six elements, differences between mean shifts were 0.32 V off, where 0.25 was allowed and predicting no change gives 0.44. That supports a large change's direction, and not its size. The other quantities are unchecked. No measured shift was compared for Ge. No measured shift was compared for Lu.", "limits": "There is no silicon channel, gate metal or fixed charge, and the layer was put at the interface by hand. The potentials have no explicit long-range electrostatics. PET-MAD's energies favour large dipoles more than r²SCAN's do, so it probably exaggerates differences between layers. The slab's free faces can set its gap. The melt's height is fixed by an assumed volume for each oxide, which the added thickness mostly repeats.", "note": "This is one small glass. Its step scatters from glass to glass by 0.6 to 1.2 V, depending on the layer, so only the mean of many is a prediction. A state's shares are as the DFT code divides it among the atoms, and another division would give other shares.", "zero_of_the_shifts": "The blank only adds HfO₂ to HfO₂, which should shift nothing, yet its vacuum step lies 0.26 ± 0.05 V from that of the stack with no layer, for an unknown cause. So the zero of these shifts is unsure by about that much, and those from the blank were mostly more negative than the measured ones. This layer's mean shift is negative from the blank and positive from the stack with no layer, so the calculation doesn't show which way it moves a threshold.", "threshold_shift_of_all_cells_V": {"mean": -0.256, "standard_error": 0.082, "cells": 127, "mean_from_the_stack_with_no_layer": 0.015}, "r2SCAN": {"vacuum_step_hafnia_less_silica_eV": -2.298, "slab_gap_eV": 3.753, "highest_filled_state_shares": {"O": 0.9, "Si": 0.02, "Hf": 0.01, "Ge": 0.0, "Lu": 0.07}, "lowest_empty_state_shares": {"O": 0.4, "Si": 0.0, "Hf": 0.6, "Ge": 0.0, "Lu": 0.0}, "threshold_shift_V": 0.705, "largest_force_left_eV_per_angstrom": 0.083, "dopants": {"Ge": {"effective_coordination_number": 3.93, "oxygen_bond_angstrom": 1.749, "share_of_its_oxygens_on_Si": 0.25, "share_of_its_oxygens_on_Hf": 0.5}, "Lu": {"effective_coordination_number": 5.09, "oxygen_bond_angstrom": 2.197, "share_of_its_oxygens_on_Si": 0.36, "share_of_its_oxygens_on_Hf": 0.64}}, "Si_O_Si_bridges": 41, "oxygens_on_one_Si": 14, "O_O_bonds": 0}, "structure_from_the_learned_potentials": {"cell_angstrom": [10.5, 10.5, 29.0], "elements": "O O O Si O Si O Si O O O Si Si O Si O Si O O Si O O O Si Si O O O Si Si O Si O Si O Si O Si O Si O O Si O Si O O O O Si O O O O O O O O O O Si O Si O Si O O O O O Si O O O O O Hf O Hf Hf Hf Hf O O O O Hf O O Hf O O Hf O O Hf O O Hf O O O Hf O O O O Hf O Hf Hf O O O Hf O Hf O Hf O Hf O O Hf O O O O O O O O O O Hf Hf O Hf O Hf O O Hf O Ge Lu O Lu O O Lu O O O O Lu O Ge Lu O O O O O Lu", "tags": "000101100101110000010110110111000110101010011011010010101100001101010001111121112211212122222212221121112121221222111212111222212112112122122112111111111111111111111", "positions_angstrom": [[5.747, 2.725, 7.598], [1.735, 3.892, 5.629], [0.318, 4.396, 7.776], [6.171, 3.18, 9.12], [6.294, 5.914, 7.458], [3.574, 4.176, 10.73], [2.287, 3.94, 9.768], [0.259, 4.372, 6.148], [9.318, 0.576, 5.368], [4.673, 5.993, 13.849], [5.131, 6.697, 5.362], [9.475, 8.065, 11.042], [1.012, 4.796, 9.214], [8.269, 4.021, 11.52], [8.843, 1.992, 6.028], [10.344, 5.91, 5.745], [7.461, 5.685, 8.56], [9.013, 8.357, 6.008], [1.593, 8.544, 7.732], [6.508, 7.868, 10.597], [6.5, 4.325, 5.407], [5.572, 8.862, 9.72], [10.262, 9.121, 11.991], [5.953, 2.95, 6.009], [1.496, 7.841, 9.163], [5.575, 7.473, 11.863], [3.918, 0.04, 8.594], [10.473, 4.733, 10.451], [9.522, 4.989, 11.747], [4.154, 8.942, 8.955], [9.634, 3.344, 5.538], [9.035, 6.769, 6.21], [1.346, 0.962, 8.4], [10.096, 5.628, 14.657], [3.465, 3.122, 12.017], [6.416, 5.857, 5.829], [0.014, 8.036, 9.783], [2.049, 9.017, 6.249], [6.706, 2.18, 10.275], [10.226, 0.905, 8.431], [6.983, 6.494, 9.862], [4.352, 7.884, 7.701], [3.193, 3.701, 6.357], [1.657, 6.259, 9.001], [4.226, 6.77, 12.501], [0.735, 9.336, 5.392], [2.863, 8.439, 9.876], [3.125, 7.824, 13.119], [9.304, 1.963, 7.597], [7.31, 2.705, 11.732], [8.743, 6.346, 7.782], [9.842, 10.011, 7.704], [4.5, 9.721, 15.218], [4.4, 3.028, 5.444], [7.95, 8.626, 10.833], [3.531, 5.275, 6.838], [4.89, 3.936, 9.806], [0.089, 4.688, 15.955], [7.236, 1.981, 5.693], [2.794, 10.474, 6.357], [9.833, 9.723, 6.104], [7.792, 6.409, 5.254], [3.696, 0.596, 15.13], [4.717, 1.858, 15.075], [3.943, 6.858, 6.465], [9.848, 0.876, 9.987], [7.516, 4.09, 8.877], [8.204, 1.482, 12.317], [2.828, 7.73, 5.651], [3.059, 2.506, 7.48], [2.815, 0.906, 7.709], [6.17, 3.153, 12.727], [3.551, 5.55, 16.415], [7.98, 1.157, 15.407], [0.616, 3.188, 17.972], [0.547, 8.254, 18.159], [0.492, 5.648, 23.315], [5.147, 5.878, 19.094], [9.349, 4.27, 17.65], [0.658, 1.808, 19.431], [2.243, 8.313, 22.211], [7.491, 5.649, 23.315], [2.32, 0.498, 19.2], [0.484, 6.906, 14.357], [7.492, 6.901, 21.732], [5.595, 3.079, 20.145], [9.241, 8.312, 22.214], [2.74, 0.908, 16.456], [7.49, 4.177, 21.928], [5.738, 3.061, 22.218], [0.49, 9.427, 21.928], [9.24, 4.501, 23.743], [7.493, 0.396, 23.321], [7.489, 1.65, 21.74], [7.988, 2.806, 17.779], [0.491, 0.396, 23.322], [5.746, 9.749, 23.743], [2.241, 4.499, 23.745], [3.83, 4.422, 19.712], [2.368, 3.002, 20.126], [7.494, 9.43, 21.924], [5.938, 1.085, 18.377], [9.287, 9.363, 18.362], [9.868, 5.541, 19.039], [5.736, 1.693, 23.694], [3.952, 3.437, 18.014], [2.239, 6.941, 23.683], [0.653, 6.919, 19.624], [5.741, 6.944, 23.685], [3.99, 5.649, 23.314], [7.39, 6.9, 19.468], [3.988, 4.176, 21.925], [9.239, 9.748, 23.746], [9.243, 1.691, 23.694], [1.928, 9.788, 17.465], [0.146, 0.379, 18.04], [9.925, 0.707, 11.949], [2.238, 1.689, 23.696], [7.69, 7.699, 15.857], [5.738, 4.503, 23.74], [5.466, 5.296, 17.041], [5.804, 8.13, 20.074], [8.63, 6.084, 15.266], [2.239, 3.058, 22.22], [0.491, 6.9, 21.73], [3.991, 6.901, 21.73], [2.244, 9.747, 23.741], [9.198, 7.964, 20.034], [9.244, 6.942, 23.687], [8.382, 0.184, 19.465], [3.57, 8.537, 17.808], [0.491, 1.649, 21.738], [2.21, 8.262, 20.194], [5.82, 7.06, 16.189], [9.239, 3.061, 22.219], [3.93, 7.582, 19.454], [3.988, 1.65, 21.738], [5.744, 8.313, 22.211], [9.338, 2.758, 20.063], [3.993, 0.396, 23.321], [3.996, 9.429, 21.927], [9.162, 9.207, 16.314], [7.479, 1.886, 19.526], [0.491, 4.176, 21.928], [2.272, 2.31, 13.109], [1.2, 8.715, 13.729], [7.452, 5.455, 18.028], [2.194, 3.846, 16.505], [2.484, 5.878, 19.349], [7.647, 8.127, 17.94], [4.132, 1.474, 19.383], [10.211, 0.013, 14.007], [2.749, 0.703, 13.729], [0.822, 2.062, 12.243], [9.274, 6.602, 11.703], [6.404, 1.907, 16.404], [6.1, 3.959, 15.81], [8.739, 10.242, 14.891], [3.825, 7.712, 15.397], [2.508, 3.42, 14.45], [10.034, 4.723, 13.282], [1.949, 8.87, 15.678], [3.65, 5.668, 11.402], [7.647, 8.95, 14.336], [4.81, 3.842, 14.027]]}, "structure_after_r2SCAN": {"cell_angstrom": [10.5, 10.5, 29.0], "elements": "O O O Si O Si O Si O O O Si Si O Si O Si O O Si O O O Si Si O O O Si Si O Si O Si O Si O Si O Si O O Si O Si O O O O Si O O O O O O O O O O Si O Si O Si O O O O O Si O O O O O Hf O Hf Hf Hf Hf O O O O Hf O O Hf O O Hf O O Hf O O Hf O O O Hf O O O O Hf O Hf Hf O O O Hf O Hf O Hf O Hf O O Hf O O O O O O O O O O Hf Hf O Hf O Hf O O Hf O Ge Lu O Lu O O Lu O O O O Lu O Ge Lu O O O O O Lu", "tags": "000101100101110000010110110111000110101010011011010010101100001101010001111121112211212122222212221121112121221222111212111222212112112122122112111111111111111111111", "positions_angstrom": [[5.747, 2.725, 7.598], [1.735, 3.892, 5.629], [0.318, 4.396, 7.776], [6.207, 3.153, 9.106], [6.294, 5.914, 7.458], [3.626, 4.176, 10.668], [2.338, 3.934, 9.718], [0.259, 4.372, 6.148], [9.318, 0.576, 5.368], [4.721, 5.986, 13.767], [5.131, 6.697, 5.362], [9.508, 8.063, 11.035], [1.072, 4.809, 9.176], [8.408, 3.984, 11.45], [8.843, 1.992, 6.028], [10.344, 5.91, 5.745], [7.461, 5.685, 8.56], [9.013, 8.357, 6.008], [1.593, 8.544, 7.732], [6.552, 7.889, 10.558], [6.5, 4.325, 5.407], [5.603, 8.874, 9.69], [10.283, 9.144, 11.97], [5.953, 2.95, 6.009], [1.537, 7.827, 9.151], [5.643, 7.483, 11.831], [3.918, 0.04, 8.594], [10.578, 4.802, 10.44], [9.608, 5.002, 11.717], [4.174, 8.947, 8.945], [9.634, 3.344, 5.538], [9.035, 6.769, 6.21], [1.346, 0.962, 8.4], [10.277, 5.665, 14.576], [3.562, 3.114, 11.944], [6.416, 5.857, 5.829], [0.066, 7.99, 9.8], [2.049, 9.017, 6.249], [6.784, 2.137, 10.228], [10.226, 0.905, 8.431], [7.0, 6.496, 9.857], [4.352, 7.884, 7.701], [3.193, 3.701, 6.357], [1.736, 6.257, 8.937], [4.293, 6.766, 12.414], [0.735, 9.336, 5.392], [2.888, 8.441, 9.875], [3.224, 7.846, 13.017], [9.304, 1.963, 7.597], [7.419, 2.693, 11.658], [8.743, 6.346, 7.782], [9.842, 10.011, 7.704], [4.71, 9.701, 15.046], [4.4, 3.028, 5.444], [7.996, 8.632, 10.787], [3.531, 5.275, 6.838], [4.947, 3.928, 9.778], [0.349, 4.759, 15.858], [7.236, 1.981, 5.693], [2.794, 10.474, 6.357], [9.833, 9.723, 6.104], [7.792, 6.409, 5.254], [3.91, 0.576, 14.979], [4.927, 1.839, 14.906], [3.943, 6.858, 6.465], [9.847, 0.879, 9.978], [7.516, 4.09, 8.877], [8.289, 1.484, 12.309], [2.828, 7.73, 5.651], [3.059, 2.506, 7.48], [2.815, 0.906, 7.709], [6.274, 3.21, 12.606], [3.736, 5.591, 16.35], [8.152, 1.156, 15.299], [0.816, 3.202, 17.825], [0.764, 8.281, 18.013], [0.729, 5.699, 23.151], [5.372, 5.911, 18.943], [9.555, 4.322, 17.511], [0.868, 1.833, 19.276], [2.48, 8.363, 22.046], [7.728, 5.7, 23.151], [2.538, 0.545, 19.074], [0.599, 6.97, 14.224], [7.729, 6.952, 21.568], [5.833, 3.128, 19.984], [9.478, 8.363, 22.049], [3.004, 0.897, 16.34], [7.726, 4.228, 21.763], [5.975, 3.112, 22.053], [0.727, 9.478, 21.764], [9.476, 4.552, 23.578], [7.729, 0.447, 23.157], [7.726, 1.701, 21.576], [8.2, 2.847, 17.617], [0.728, 0.446, 23.158], [5.983, 9.8, 23.579], [2.478, 4.55, 23.581], [4.064, 4.45, 19.553], [2.585, 3.051, 19.967], [7.731, 9.481, 21.76], [6.18, 1.102, 18.238], [9.514, 9.394, 18.224], [10.101, 5.594, 18.885], [5.973, 1.744, 23.53], [4.181, 3.436, 17.872], [2.476, 6.992, 23.519], [0.894, 6.953, 19.47], [5.978, 6.995, 23.521], [4.227, 5.699, 23.149], [7.62, 6.936, 19.324], [4.224, 4.226, 21.761], [9.476, 9.798, 23.582], [9.48, 1.742, 23.53], [2.15, 9.806, 17.335], [0.384, 0.397, 17.889], [10.008, 0.73, 11.915], [2.475, 1.74, 23.532], [7.894, 7.729, 15.732], [5.975, 4.554, 23.575], [5.676, 5.345, 16.89], [6.033, 8.171, 19.916], [8.825, 6.068, 15.259], [2.476, 3.109, 22.056], [0.728, 6.951, 21.566], [4.228, 6.952, 21.566], [2.48, 9.797, 23.576], [9.43, 8.014, 19.889], [9.48, 6.993, 23.523], [8.667, 0.256, 19.337], [3.795, 8.545, 17.644], [0.728, 1.699, 21.574], [2.447, 8.322, 20.028], [6.026, 7.094, 16.026], [9.476, 3.112, 22.055], [4.158, 7.61, 19.295], [4.225, 1.7, 21.574], [5.981, 8.363, 22.047], [9.559, 2.846, 19.901], [4.23, 0.447, 23.157], [4.232, 9.479, 21.763], [9.366, 9.245, 16.193], [7.714, 1.932, 19.365], [0.728, 4.226, 21.764], [2.386, 2.281, 13.022], [1.36, 8.782, 13.614], [7.662, 5.478, 17.905], [2.391, 3.86, 16.398], [2.713, 5.918, 19.23], [7.869, 8.155, 17.802], [4.353, 1.517, 19.202], [10.434, 0.102, 13.951], [2.908, 0.684, 13.618], [0.936, 2.068, 12.151], [9.287, 6.604, 11.709], [6.595, 1.955, 16.271], [6.252, 3.995, 15.656], [8.944, 10.267, 14.775], [3.984, 7.713, 15.279], [2.636, 3.385, 14.365], [10.156, 4.725, 13.238], [2.121, 8.9, 15.56], [3.698, 5.675, 11.325], [7.91, 8.943, 14.185], [4.916, 3.834, 13.913]]}, "run_times": ["melt and quench of 2 cells with the learned potential PET-MAD, 64 runs (165 atoms): 2,014 to 6,081 s each on 4 vCPUs (AMD EPYC, Intel Xeon).", "r²SCAN relaxation, 128 runs (165 atoms): 111 to 1,196 s each on 16 vCPUs (AMD EPYC, Intel Xeon).", "HSE06 single point, 4 runs (165 atoms): 721 to 975 s each on 16 vCPUs (AMD EPYC, Intel Xeon)."]}